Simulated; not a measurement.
{"formula": "Mo2CoIr5", "space_group": "Amm2", "property": "magnetic moments under pressure", "method": {"name": "r²SCAN, from cells of slightly less and more volume with the shape and atoms relaxed, at 0 K", "program": "dft", "known_error": "In our tests of r²SCAN on three strongly magnetic metals, the net moment's fall with pressure was within 12% of the measured one in two of them, but three times too small in YFe₂, and in 29 crystals whose d ln m/d ln V was 1 or more, another meta-GGA found no magnetic order in half, and typically differed by a factor of two in the rest."}, "notes": ["The values leave out spin–orbit coupling.", "The remaining notes are on the crystal's structure and ground state.", "r²SCAN puts the magnetic metals Cr, Fe and Co too low in energy beside many of their compounds, so one that has been made can seem unstable, most of all where that element is among its competing phases.", "r²SCAN can give a metal moments that are too large, or that the real one lacks, and can choose the wrong order."], "values": {"log_moment_slope_with_log_volume": 1.86, "hydrostatic_bulk_modulus_GPa": 332}, "structure": {"cell": {"a": 4.353, "b": 5.462, "c": 9.451}, "sites": [["Mo", "2a", 0, 0, 0], ["Mo", "2b", 0.5, 0, 0.3374], ["Co", "2a", 0, 0, 0.5005], ["Ir", "2b", 0.5, 0, 0.831], ["Ir", "4d", 0, 0.2484, 0.752], ["Ir", "4e", 0.5, 0.2462, 0.5794]], "relaxed_in": "r²SCAN", "starting_structure": "a calculated one from the Open Quantum Materials Database"}, "ground_state": {"method": "r²SCAN", "program": "dft", "energy_above_hull_meV_per_atom": 21, "magnetic_order": "antiferromagnetic"}, "notes_on_the_results": {"notes": ["With 2% less and more volume (steps of 0.02 in ln V), and the shape and atoms relaxed, in the same magnetic order, the pressure changes by +6.96 and −6.32 GPa, which is a bulk modulus of 332 GPa. Each 1% of volume changes a by 0.32%, b by 0.34% and c by 0.34%.", "The integral of the spin density's size, which is 0.29 μB per atom, changes by −3.86% when squeezed and by +3.60% when stretched, so d ln m/d ln V is 1.86."]}, "run_times": {"this_property": ["r²SCAN relaxation in a fixed cell, 6 runs (16 atoms, 392 k-points, spin-polarised): from 51 s (2 steps) to 88 s (3 steps) on 16 vCPUs (AMD EPYC), summing to 6.4 min."]}}